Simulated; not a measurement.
{"formula": "CsBBr4", "space_group": "Cmcm", "property": "band gap under pressure", "method": {"name": "r²SCAN+rVV10, from cells of slightly less and more volume with the shape and atoms relaxed, at 0 K", "program": "dft", "known_error": "In our tests of r²SCAN on nine mostly stiff crystals without moments, the gap's dE/d ln V was on average 1.0 eV from the measured one and its dE/dP 7 meV per GPa, though a soft crystal's error per GPa can be many times that."}, "notes": ["The remaining notes are on the crystal's structure and ground state.", "The gap of a halide in r²SCAN+rVV10 is typically 25 to 35% too narrow, by our tests."], "caution": "Some of these results are doubtful; see the notes after them.", "structure": {"cell": {"a": 9.995, "b": 8.964, "c": 10.514}, "sites": [["Cs", "4c", 0, 0.2108, 0.25], ["B", "4c", 0, 0.6998, 0.25], ["Br", "8f", 0, 0.1671, 0.5945], ["Br", "8g", 0.1647, 0.568, 0.25]], "relaxed_in": "r²SCAN+rVV10", "starting_structure": "a calculated one, made by putting other elements into a structure from the Materials Project or the Crystallography Open Database and relaxing it with the learned potential PET-OMat"}, "values": {"gap_slope_with_pressure_meV_per_GPa": -71.5, "gap_slope_with_log_volume_eV": 0.63, "least_direct_gap_slope_with_log_volume_eV": 0.63, "hydrostatic_bulk_modulus_GPa": 8.9}, "ground_state": {"method": "r²SCAN+rVV10", "program": "dft", "energy_above_hull_meV_per_atom": 58, "band_gap_eV": 5.1, "magnetic_order": "none"}, "notes_on_the_results": {"notes": ["With 2% less and more volume (steps of 0.02 in ln V), and the shape and atoms relaxed, the pressure changes by +0.19 and −0.16 GPa, which is a bulk modulus of 8.9 GPa. Each 1% of volume changes a by 0.37%, b by 0.27% and c by 0.36%.", "The r²SCAN+rVV10 gap changes by −12 meV when squeezed and by +13 meV when stretched, so dE/d ln V is 0.63 eV and dE/dP is −71.5 meV per GPa.", "The gap stays direct, so the least direct gap has nearly the same slope.", "A small strain leads to a lower energy, so the structure may be unstable, and these results are for it with its symmetry kept.", "A slope of under 1 eV in the volume is within the method's error, so even its sign is unsure.", "The remaining notes are on the crystal's structure and ground state.", "The crystal lies 58 meV per atom above another structure of this formula, one built by analogy with a form of CsFeI₄, in space group P2_1/c."]}, "run_times": {"this_property": ["r²SCAN+rVV10 relaxation in a fixed cell, 6 runs (12 atoms, 96 k-points): from 8 s (1 step) to 20 s (4 steps) on 16 vCPUs (Intel Xeon), summing to 83 s.", "r²SCAN+rVV10 single point with band energies, 3 runs (12 atoms, 32 k-points, bands at 23 k-points): 7 to 14 s each on 16 vCPUs (Intel Xeon), summing to 31 s.", "Together these used 30 vCPU-minutes."]}}